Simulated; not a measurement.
{"formula": "NaMn(CN)3", "space_group": "R-3", "property": "relaxed structure and formation energy", "method": {"name": "r²SCAN", "program": "dft", "known_error": "On compounds other than oxides and halides in our tests, it missed measured formation enthalpies by 0.06 eV per atom and volumes by 1.6% on average. Its competing phases and elements may have used one too. Put on one zero, their energies agreed within 0.13 meV per atom in nine of ten, but about one magnetic run in fifty ended in another state."}, "notes": ["A learned potential took the relaxation's first steps, and DFT finished it. No distortion of lower symmetry was looked for, except any that an order of spins or orbitals brings, so the crystal may be unstable against one.", "The hull is built from a list of measured and predicted phases of these elements, in the same method. Most of those were relaxed by a learned potential and then loosely by DFT, which in a few left the potential's cell as it was.", "In our tests the cohesive energies of 22 transition metals missed by 0.4 eV per atom on average, and a compound carries its elements' errors in proportion.", "A label such as Mn1 counts that element's sites, in the structure's order.", "Our list of phases has no other structure of this formula, so none was compared.", "Its gap is called direct or indirect in the zone of the magnetic cell, which is twice as large as the crystal's primitive cell and folds its bands.", "r²SCAN can choose the wrong magnetic order, or give one to a crystal that really has none."], "caution": "Some of these results are doubtful; see the notes after them.", "values": {"formation_energy_eV_per_atom": -0.14, "energy_above_hull_meV_per_atom": 196, "cohesive_energy_eV_per_atom": 5.33, "band_gap_eV": 0.44, "gap_is_direct": false, "least_direct_gap_eV": 0.61, "density_g_per_cm3": 2.23, "volume_Å3_per_atom": 14.55, "magnetic_order": "antiferromagnetic", "kind_of_order_is_decided_in_this_method": false, "net_moment_μB_per_formula_unit": 0.0, "dimensions_of_bonding": 3, "is_polar": false, "nearest_neighbours_Å": {"C–N": 1.17, "Mn–C": 1.93, "Mn–N": 2.2, "Na–N": 2.45}, "neighbours": {"Na": "6 N (3 at 2.45 and 3 at 2.84 Å) and 3 C at 2.87 Å [3 more C at 3.13 Å]", "Mn1": "6 C at 1.93 Å [MnC₆ octahedron, angles 86 to 94°]", "Mn2": "6 N at 2.20 Å [MnN₆ octahedron]", "C": "1 N at 1.17 Å, 1 Mn at 1.93 Å (N–C–Mn 173°) and 1 Na at 2.87 Å", "N": "1 C at 1.17 Å, 1 Mn at 2.20 Å and 2 Na at 2.45 and 2.84 Å"}, "shortest_distances_of_other_pairs_Å": {"Na–Mn": 3.62, "Na–Na": 3.79}, "lowest_mixture_of_other_formulas": [{"formula": "MnCN2", "space_group": "P6_3/mmc", "share_of_atoms": 0.5, "formation_energy_eV_per_atom": -0.31, "structure_is_from": "our own calculations"}, {"formula": "Na2CN2", "space_group": "C2/m", "share_of_atoms": 0.312, "formation_energy_eV_per_atom": -0.58, "structure_is_from": "the Materials Project"}, {"formula": "C", "share_of_atoms": 0.188}], "energy_above_that_mixture_meV_per_atom": 196}, "measured": ["Measured at 300 K: a = 6.617 Å and c = 19.258 Å (Kareis et al., Journal of the American Chemical Society, 2011; COD 4117370). The relaxed volume is 4.4% smaller. In the measured cell, the relaxed fractional coordinates put every atom within 0.16 Å of its measured place.", "Measured: volume 15.21 Å³/atom (300 K, diffraction)."], "structure": {"cell": {"a": 6.435, "c": 19.469}, "sites": [["Na", "6c", 0, 0, 0.1861], ["Mn", "3a", 0, 0, 0], ["Mn", "3b", 0, 0, 0.5], ["C", "18f", 0.0284, 0.2488, 0.0608], ["N", "18f", 0.0051, 0.2863, 0.437]], "relaxed_in": "r²SCAN", "before_relaxation": {"source": "a measured one from the Crystallography Open Database", "space_group": "R-3", "cell": {"a": 6.617, "c": 19.258}, "sites": [["Na", "6c", 0, 0, 0.1942], ["Mn", "3a", 0, 0, 0], ["Mn", "3b", 0, 0, 0.5], ["C", "18f", 0.012, 0.2436, 0.0597], ["N", "18f", 0.0002, 0.2879, 0.4366]]}}, "notes_on_the_results": {"notes": ["Through its 6 N, Na shares edges with 3 Na and 3 Mn. Through its 6 N, Mn2 shares edges with 6 Na. That count leaves out C.", "The formation energy is relative to bcc Na, antiferromagnetic δ-Mn (lower in r²SCAN than its usual form), graphite and N₂ molecules.", "The MnCN₂ in the mixture lies 6 meV per atom below a measured form, which is in space group R-3m (COD 1100721).", "The relaxed crystal is itself among the listed phases, and the Materials Project or the COD lists a sample in its space group.", "The magnetic order is undecided, since the lowest states are too close to rank with confidence.", "In its magnetic order, a distortion strains the crystal by up to 0.9% and shifts atoms by up to 0.04 Å, which is averaged out in the structure that is given.", "Without a U, the gap in r²SCAN of a compound with moments on an open d shell can be several times too narrow."]}, "run_times": {"relaxation_and_ground_state": ["r²SCAN single point, 2 runs (16 atoms, spin-polarised): 20 s (50 k-points) and 22 s (98 k-points, light settings) on 4 vCPUs (AMD EPYC).", "r²SCAN single point, 9 runs (spin-polarised): from 10 s (16 atoms, 196 k-points, light settings) to 57 s (32 atoms, 98 k-points, light settings) on 16 vCPUs, summing to 3.5 min.", "r²SCAN relaxation (16 atoms, 196 k-points, spin-polarised, 7 steps): 69 s on 16 vCPUs (AMD EPYC).", "r²SCAN single point, 12 runs (spin-polarised): from 10 s (16 atoms, 98 k-points, light settings) to 3.0 min (64 atoms, 64 k-points) on 16 vCPUs, summing to 9.9 min.", "r²SCAN relaxation, 6 runs (spin-polarised): from 22 s (16 atoms, 180 k-points, 2 steps) to 96 s (64 atoms, 24 k-points, 7 steps) on 16 vCPUs (AMD EPYC), summing to 4.9 min.", "r²SCAN single point with band energies, 3 runs (32 atoms, 128 k-points, spin-polarised): from 43 s (bands at 30 k-points) to 81 s (bands at 189 k-points) on 16 vCPUs (AMD EPYC), summing to 2.8 min.", "Together these used 6.0 vCPU-hours."]}}